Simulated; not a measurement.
{"formula": "YCuSnS3", "space_group": "Ama2", "property": "effective masses", "method": {"name": "r²SCAN without spin–orbit coupling or phonons, as the bare bands' conductivity masses, averaged over each edge's carriers at 300 K", "program": "The DFT code and BoltzTraP2 26.3.1", "known_error": "In our tests against HSE06 with spin–orbit coupling, r²SCAN's mean masses were 8% off for the electrons of 12 semiconductors and 13% off for the holes of nine, which were mostly too light."}, "notes": ["A carrier's mass is the harmonic mean over directions.", "The distance to the next band is the least at one k-point, among the states within 0.1 eV of the edge.", "Coordinates of k are in the reciprocal axes of the conventional cell.", "The remaining notes are on the crystal's structure and ground state.", "r²SCAN puts Cu's and Ag's filled d levels too high, so such a compound's gap is typically 0.6 to 1.1 eV too narrow, and can close."], "values": {"electron_mass_mₑ": 0.87, "electron_masses_by_direction_mₑ": {"along c": 0.45, "along b": 1.3, "along a": 2.3}, "electron_density_of_states_mass_mₑ": 1.2, "effective_density_of_conduction_states_at_300_K_per_cm3": 3.1e+19, "conduction_bottom_at": "zone-boundary point k = (0, 1, 0)", "distance_to_the_next_conduction_band_eV": 0.17, "hole_mass_mₑ": 1.2, "hole_masses_by_direction_mₑ": {"along b": 0.88, "along c": 0.93, "along a": 3.8}, "hole_density_of_states_mass_mₑ": 1.2, "effective_density_of_valence_states_at_300_K_per_cm3": 3.4e+19, "valence_top_at": "Γ", "distance_to_the_next_valence_band_eV": 0.01}, "structure": {"cell": {"a": 10.291, "b": 12.866, "c": 4.001}, "sites": [["Y", "4a", 0, 0, 0], ["Cu", "4b", 0.25, 0.0261, 0.4711], ["Sn", "4b", 0.25, 0.2435, 0.8345], ["S", "4b", 0.25, 0.4235, 0.4895], ["S", "8c", 0.0695, 0.1345, 0.5022]], "relaxed_in": "r²SCAN", "starting_structure": "a calculated one from the Alexandria database"}, "ground_state": {"method": "r²SCAN", "program": "dft", "energy_above_hull_meV_per_atom": 28, "magnetic_order": "none"}, "run_times": {"this_property": ["r²SCAN single point with band energies, 2 runs (12 atoms, 48 k-points): 21 s (bands at 51 k-points) and 24 s (bands at 50 k-points) on 4 vCPUs (AMD EPYC).", "r²SCAN single point with band energies, 4 runs (12 atoms, 48 k-points): from 12 s (bands at 256 k-points) to 23 s (bands at 320 k-points) on 16 vCPUs (AMD EPYC), summing to 74 s.", "BoltzTraP2, band interpolation and Boltzmann transport (12 atoms, 6 bands, 539 irreducible k-points): 16 s on 4 vCPUs (AMD EPYC).", "Together these used 24 vCPU-minutes."]}}